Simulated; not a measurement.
{"material": "A free film of monoclinic (P2₁/c) ZrO2 with (111) faces, 6 layers of cations thick, at its crystal's own lattice, bare, doped with 1 × (1 Al for Zr and 1 interstitial H) in the cell", "series": ["A free film of ZrO2, 6 layers of cations thick, with 4 in each, at its crystal's own lattice, doped with 1 × (1 Al for Zr and 1 interstitial H) in the cell. What changes is the phase and its face.", "A free film of a compound in the phase monoclinic (P2₁/c) with (111) faces, 6 layers of cations thick, at its crystal's own lattice, bare, doped with 1 × (1 Al for the host's cation and 1 interstitial H) in the cell. What changes is the compound.", "A free film of monoclinic (P2₁/c) ZrO2 with (111) faces, 6 layers of cations thick, at its crystal's own lattice, bare, doped with 1 × (a dopant's neutral group) in the cell. What changes is the dopant."], "method": "Plane-wave PAW DFT in VASP 6.6.1, with static nuclei and a 600 eV cutoff, on a neutral periodic film of Zr23AlO48H with 14 Å of vacuum and a dipole correction. It was cut from the crystal's r²SCAN+rVV10 structure (indexed on a cell of 5.130, 5.234 and 5.291 Å at 90.0°, 99.1° and 90.0°), with a face of 7.328 × 7.442 Å at 115.0°. Energies are on a 1×2 k-mesh that is shifted off Γ. Levels are on a 2×2 one with Γ, which can miss a band's edge, and so are HSE06's energies, as differences from r²SCAN+rVV10's. One-shot HSE06 is HSE06's energy and levels on r²SCAN+rVV10's orbitals, without self-consistency. There is no vibrational energy, substrate or electrode. The cell has 24 cation sites, 4 in each layer, so the dopants aren't dilute. At each depth the learned potential PET-MAD, with an electrostatic term of ours, searched their sites and surroundings, from the undoped film's r²SCAN+rVV10 structure. The dopants stay in the named layers of cations, or for an anion beside them, and anything that only balances their charge may lie about a layer further. The middle is only 2 layers under a face's, so it isn't the bulk. It is both central layers, which dopants may share, so the sign of the vacuum's step there can depend on which the search took. r²SCAN+rVV10 relaxed the lowest few, with every atom free and steps from PET-MAD, and the other functionals' values are single points on the lowest that keeps the phase, or failing that the lowest. For the solution energy the undoped film takes up 1 cation of corundum and 0.5 H2O and gives off 1 cation of monoclinic ZrO2, with molecules as free ones at 0 K. By our own mark, a doped film keeps its phase if the bonds of the half of its cations that lie furthest from the dopants are, as vectors, within 0.16 Å of the undoped film's on average.", "known_errors": ["r²SCAN+rVV10's segregation energies, against 4 estimated from annealed surfaces (Y in ZrO2 and Al2O3, Ca in MgO and Mg in Al2O3): 143% off on average (our mark is 50%), and 3 are too large in size; 4 of 4 have the right sign. This missed our marks. Their trends across dopants, and the solution energies, are unchecked.", "The crystals' ionisation energies in HSE06, one-shot or self-consistent, against 9 from photoemission on oxides and GaN: 7% off on average (our mark is 10%), and 3 are too large in size; the changes between them are 71% off (mark 50%), and 24 of 27 go the right way. This missed our marks.", "A search with twice the effort, from another seed, found a lower form, by over 0.05 eV a cell, in 3 of 35 of the dopants' depths that keep their phase. The largest gain was 1.05 eV a cell, or 70% of their mean solution energy.", "In PBEsol, Quantum ESPRESSO's energies for each area differ from VASP's by 1.1% on average, in 82 of our bare films.", "On average over the 319 of our bare ZrO2 films that had both, one-shot HSE06 differs from self-consistent HSE06 by 0.2% in the energy for each area, +0.05 eV (+0.6%) in the ionisation energy and +0.12 eV (+2.4%) in the gap.", "A dopant's own empty level may be further off. One-shot gaps are wider than self-consistent ones by 10% in TiO2, 32% in CeO2, and within 5% of them in our other compounds that had both.", "A doped film often has several nearly tied forms, and which is lowest can change the vacuum's step by 1 eV, or as much as its whole size."], "doubts": ["Some of these results are doubtful; see the notes after them."], "thickness_at_the_crystal's_density_nm": 1.7, "segregation_energy_eV_per_Al": {"about": "The film's energy with the dopants there, over that with them in its middle.", "in the top layer": {"r²SCAN+rVV10": -0.956, "r²SCAN": -0.932, "PBEsol": -0.9, "LDA": -1.038, "one-shot HSE06": -1.104, "methods_agree_on_the_sign": "yes"}, "in the second layer": {"r²SCAN+rVV10": -0.294, "r²SCAN": -0.262, "PBEsol": -0.3, "LDA": -0.414, "one-shot HSE06": -0.296, "methods_agree_on_the_sign": "yes"}}, "about_the_edges": "Against the vacuum beside each face. The film's own edges are its last filled and first empty levels, wherever in the film they lie.", "the_undoped_film's_own_edges_eV": {"r²SCAN+rVV10": {"top": {"ionisation_energy": 7.12, "electron_affinity": 2.96}, "bottom": {"ionisation_energy": 7.12, "electron_affinity": 2.96}, "gap": 4.16}, "one-shot HSE06": {"top": {"ionisation_energy": 7.86, "electron_affinity": 2.52}, "bottom": {"ionisation_energy": 7.87, "electron_affinity": 2.52}, "gap": 5.35}}, "about_the_sites": "Coordinations are Hoppe's effective ones, with their weighted bond lengths, and charges are Bader's.", "with_the_dopants": {"in the top layer": {"search": "PET-MAD relaxed 716 starts, of which 0 left the phase, and r²SCAN+rVV10 relaxed 3. Of PET-MAD's starts, 3 came from the forms that like dopants or hosts take. The others ended +0.00 and +0.06 eV from this one.", "r²SCAN+rVV10_change_in_the_bonds_far_from_them_A": 0.02, "that_change_in_each_layer_from_the_top_A": [0.55, 0.12, 0.05, 0.03, 0.01, 0.01], "solution_energy_eV_per_Al": {"r²SCAN+rVV10": 0.038, "r²SCAN": 0.071, "PBEsol": 0.11, "LDA": -0.03, "one-shot HSE06": 0.059, "methods_agree_on_the_sign": "too close to tell"}, "change_from_the_undoped_film_in_the_top's_vacuum_over_the_bottom's_eV": {"r²SCAN+rVV10": -0.4, "r²SCAN": -0.4, "PBEsol": -0.4, "LDA": -0.42}, "the_film's_own_edges_eV": {"r²SCAN+rVV10": {"top": {"ionisation_energy": 6.71, "electron_affinity": 2.49}, "bottom": {"ionisation_energy": 7.11, "electron_affinity": 2.9}, "gap": 4.22}, "one-shot HSE06": {"top": {"ionisation_energy": 7.46, "electron_affinity": 2.05}, "bottom": {"ionisation_energy": 7.86, "electron_affinity": 2.45}, "gap": 5.41}}, "r²SCAN+rVV10_sites": [{"what": "Al", "depth_under_the_top_layer_A": 0.09, "coordination": 4.0, "bond_A": 1.785, "bader_charge_e": 2.48}, {"what": "H", "depth_under_the_top_layer_A": -1.73, "distances_to_those_before_A": [2.34]}]}, "in the second layer": {"search": "PET-MAD relaxed 601 starts, of which 0 left the phase, and r²SCAN+rVV10 relaxed 5. Of PET-MAD's starts, 3 came from the forms that like dopants or hosts take. The others ended +0.12, +0.12, +0.21 and +0.21 eV from this one.", "r²SCAN+rVV10_change_in_the_bonds_far_from_them_A": 0.03, "that_change_in_each_layer_from_the_top_A": [0.15, 0.27, 0.11, 0.05, 0.02, 0.01], "solution_energy_eV_per_Al": {"r²SCAN+rVV10": 0.7, "r²SCAN": 0.742, "PBEsol": 0.709, "LDA": 0.593, "one-shot HSE06": 0.866, "methods_agree_on_the_sign": "yes"}, "change_from_the_undoped_film_in_the_top's_vacuum_over_the_bottom's_eV": {"r²SCAN+rVV10": 0.24, "r²SCAN": 0.24, "PBEsol": 0.21, "LDA": 0.21}, "the_film's_own_edges_eV": {"r²SCAN+rVV10": {"top": {"ionisation_energy": 7.13, "electron_affinity": 3.1}, "bottom": {"ionisation_energy": 6.9, "electron_affinity": 2.86}, "gap": 4.04}, "one-shot HSE06": {"top": {"ionisation_energy": 7.88, "electron_affinity": 2.65}, "bottom": {"ionisation_energy": 7.64, "electron_affinity": 2.41}, "gap": 5.23}}, "r²SCAN+rVV10_sites": [{"what": "Al", "depth_under_the_top_layer_A": 3.07, "coordination": 5.9, "bond_A": 1.931, "bader_charge_e": 2.52}, {"what": "H", "depth_under_the_top_layer_A": 3.24, "distances_to_those_before_A": [2.23]}]}, "in the middle": {"search": "PET-MAD relaxed 644 starts, of which 0 left the phase, and r²SCAN+rVV10 relaxed 3. Of PET-MAD's starts, 3 came from the forms that like dopants or hosts take. The others ended +0.09 and +0.18 eV from this one.", "r²SCAN+rVV10_change_in_the_bonds_far_from_them_A": 0.04, "that_change_in_each_layer_from_the_top_A": [0.01, 0.04, 0.23, 0.16, 0.07, 0.04], "solution_energy_eV_per_Al": {"r²SCAN+rVV10": 0.995, "r²SCAN": 1.003, "PBEsol": 1.01, "LDA": 1.007, "one-shot HSE06": 1.163, "methods_agree_on_the_sign": "yes"}, "change_from_the_undoped_film_in_the_top's_vacuum_over_the_bottom's_eV": {"r²SCAN+rVV10": -0.17, "r²SCAN": -0.17, "PBEsol": -0.16, "LDA": -0.16}, "the_film's_own_edges_eV": {"r²SCAN+rVV10": {"top": {"ionisation_energy": 6.92, "electron_affinity": 2.85}, "bottom": {"ionisation_energy": 7.09, "electron_affinity": 3.03}, "gap": 4.06}, "one-shot HSE06": {"top": {"ionisation_energy": 7.66, "electron_affinity": 2.4}, "bottom": {"ionisation_energy": 7.84, "electron_affinity": 2.57}, "gap": 5.27}}, "r²SCAN+rVV10_sites": [{"what": "Al", "depth_under_the_top_layer_A": 5.43, "coordination": 5.8, "bond_A": 1.946, "bader_charge_e": 2.52}, {"what": "H", "depth_under_the_top_layer_A": 5.8, "distances_to_those_before_A": [2.26]}]}}, "r²SCAN+rVV10_structure_with_the_dopants_in_the_top_layer": {"cell_A": [[7.328, 0.0, 0.0], [-3.15, 6.743, 0.0], [0.0, 0.0, 30.9]], "fractional_positions": {"H": "0.9356 0.4775 0.7742", "O": "0.0083 0.5567 0.7500; 0.6370 0.6816 0.7493; 0.2013 0.2885 0.7460; 0.5521 0.1509 0.7439; 0.2160 0.8735 0.7018; 0.8181 0.9988 0.7017; 0.3476 0.5866 0.6911; 0.7505 0.5246 0.6851; 0.3683 0.2584 0.6649; 0.9965 0.3525 0.6624; 0.5336 0.9658 0.6525; 0.9541 0.8499 0.6438; 0.1777 0.6735 0.6119; 0.5871 0.5460 0.6071; 0.1332 0.1823 0.5997; 0.7679 0.2677 0.5941; 0.7164 0.9182 0.5750; 0.3539 0.0137 0.5686; 0.9010 0.6513 0.5587; 0.3100 0.5115 0.5536; 0.5419 0.3396 0.5209; 0.9478 0.1963 0.5154; 0.4957 0.8385 0.5072; 0.1411 0.9371 0.4996; 0.0719 0.5758 0.4829; 0.7189 0.6759 0.4754; 0.2672 0.3212 0.4678; 0.6719 0.1723 0.4623; 0.9070 0.0022 0.4287; 0.3109 0.8538 0.4236; 0.8572 0.4957 0.4141; 0.5049 0.5984 0.4070; 0.4353 0.2395 0.3910; 0.0839 0.3381 0.3831; 0.6297 0.9793 0.3763; 0.0347 0.8312 0.3704; 0.2654 0.6651 0.3361; 0.6729 0.5219 0.3301; 0.2215 0.1565 0.3228; 0.8594 0.2523 0.3164; 0.8161 0.8993 0.2989; 0.4498 0.9985 0.2945; 0.9866 0.6206 0.2792; 0.3883 0.4919 0.2779; 0.6128 0.3181 0.2426; 0.0405 0.1952 0.2366; 0.5929 0.8165 0.2343; 0.2357 0.9167 0.2258", "Zr": "0.4821 0.3751 0.7258; 0.5146 0.8897 0.7176; 0.9127 0.7821 0.7141; 0.2692 0.9906 0.6360; 0.8317 0.0636 0.6336; 0.3017 0.4664 0.6264; 0.8577 0.5329 0.6233; 0.6299 0.6579 0.5423; 0.1907 0.7244 0.5400; 0.6601 0.1264 0.5352; 0.2213 0.1969 0.5325; 0.9924 0.3161 0.4501; 0.5543 0.3857 0.4480; 0.0220 0.7862 0.4425; 0.5854 0.8574 0.4404; 0.3562 0.9781 0.3596; 0.9160 0.0438 0.3560; 0.3808 0.4489 0.3503; 0.9480 0.5182 0.3466; 0.7053 0.6232 0.2668; 0.2973 0.7330 0.2644; 0.7642 0.1102 0.2582; 0.2993 0.1695 0.2564", "Al": "0.1068 0.4247 0.7153"}}, "notes_on_the_results": {"doubts": ["With the host's own atoms put back, the film with the dopants in the top layer relaxes in PET-MAD to 0.48 eV over the undoped film, so its values probably include a lasting rearrangement of the host."]}, "run_times": ["a crystal's r²SCAN+rVV10 relaxation in VASP, with steps from PET-MAD (12 atoms): 274 s on 16 vCPUs (AMD EPYC).", "a search of the faces with the learned potential PET-MAD, 2 runs (72 atoms): 223 to 258 s each on 16 vCPUs (AMD EPYC, Intel Xeon).", "a film's r²SCAN+rVV10 relaxation in VASP, with steps from PET-MAD, 12 runs (72 to 73 atoms): 954 to 1,861 s each on 16 vCPUs (AMD EPYC, Intel Xeon).", "a search of the dopants' sites with the learned potential PET-MAD, 12 runs (73 atoms): 189 to 522 s each on 32 vCPUs (AMD EPYC, Intel Xeon).", "a search of the dopants' sites with the learned potential PET-MAD, 3 runs (73 atoms): 88 to 124 s each on 8 vCPUs (AMD EPYC, Intel Xeon).", "a film's single points in VASP, in r²SCAN+rVV10, r²SCAN, PBEsol and the LDA, with Bader's charges by critic2, 4 runs (72 to 73 atoms): 1,786 to 3,771 s each on 16 vCPUs (AMD EPYC, Intel Xeon).", "a film's one-shot HSE06 single point in VASP, after one in r²SCAN+rVV10, 4 runs (72 to 73 atoms): 1,153 to 1,769 s each on 32 vCPUs (AMD EPYC, Intel Xeon).", "a crystal's single points in VASP, in r²SCAN+rVV10, r²SCAN, PBEsol and the LDA, with Bader's charges by critic2, 2 runs (10 to 12 atoms): 274 to 283 s each on 8 vCPUs (AMD EPYC).", "a crystal's one-shot HSE06 single point in VASP, after one in r²SCAN+rVV10, 3 runs (10 to 12 atoms): 153 to 197 s each on 8 vCPUs (AMD EPYC, Intel Xeon).", "a crystal's r²SCAN+rVV10 relaxation in VASP, with steps from PET-MAD (10 atoms): 385 s on 8 vCPUs (AMD EPYC).", "a crystal's single points in VASP, in r²SCAN+rVV10, r²SCAN, PBEsol and the LDA, with Bader's charges by critic2 (12 atoms): 179 s on 16 vCPUs (AMD EPYC).", "a molecule's r²SCAN+rVV10 relaxation in VASP, and its single points in the other functionals (3 atoms): 457 s on 16 vCPUs (AMD EPYC)."]}